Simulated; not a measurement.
{"formula": "SrCN2", "space_group": "Pnma", "property": "point defect", "of": {"defect": "interstitial Sr"}, "method": {"name": "r²SCAN supercell at one k-point, searched from several starting structures in PBEsol, relaxed in VASP, given its energies by single points in our DFT code, corrected for its size, and set against HSE06's band edges", "program": "VASP 6.6.1 for the supercells' structures, with our DFT code for their energies, our DFT code for the band edges and the permittivity, and pydefect 0.10.1 for the correction", "known_error": "This sort of defect wasn't checked systematically, but donors' levels deeper than 0.1 eV were 0.4 eV from measured ones on average, and anion vacancies' 0.6 eV; formation energies were 0.5 eV off for Schottky and Frenkel pairs, nearly all in halides, and a like calculation of neutral oxygen vacancies was 0.8 eV off. All those tests but the oxygen vacancies' had VASP's energies for the supercells, and not our DFT code's. The cells weren't relaxed again in our DFT code, which would usually change the energies only slightly. A capture's relaxation and emission peak are more sensitive to that."}, "notes": ["Charges from +2 to −2 were calculated, in a supercell of 64 atoms whose images lie 9.6 Å apart. There, at one mean-value k-point, away from Γ, VASP relaxed eleven defect structures with PBEsol, and then, with r²SCAN, the best at each charge that the defect held. A relaxation stops, often at its first step in the second functional, once it is predicted to gain under 4 meV more in the first or 8 meV in the second, and that gain is counted. One that runs out of steps may have up to 50 meV left. The size correction (after Kumagai and Oba) uses a static permittivity of 6.3 to 8.7 by axis.", "Only its likeliest places were calculated, so a lower one may have been missed. Only the nearest neighbours are listed, so longer bonds may be left out. HSE06 often makes so wide a gap too narrow, by a few tenths of an eV or, in the widest, by over 2 eV, so levels may lie further from one edge or both than is given, and one just inside the true gap may be missed. The edges' error also passes into the formation energies of charged states, and of those with a shallow or localised carrier.", "The remaining notes are on the crystal's structure and ground state.", "The gap in r²SCAN is typically 20 to 30% too narrow, by our tests."], "caution": "Some of these results are doubtful; see the notes after them.", "values": {"host_band_gap_eV": 4.84, "stable_charges": [2, 1, 0], "further_charges_may_be_stable": true, "transition_levels": [{"charges": "+2/+1", "above_valence_band_eV": 3.09, "below_conduction_band_eV": 1.74}, {"charges": "+1/0", "above_valence_band_eV": 3.39, "below_conduction_band_eV": 1.45}], "formation_energy_with_fermi_level_at_valence_band_top_eV": {"+2": -3.7, "+1": -0.61, "0": 2.78}, "formation_energy_with_fermi_level_in_mid_gap_eV": 1.14, "growth_for_these_energies": {"favours_the_defect": "most", "chemical_potentials_from_elements_at_0_K_eV": {"Sr": -0.12}, "in_equilibrium_with": ["solid Sr₂C₃ from our own calculations", "solid Sr₂N from the Materials Project"]}, "opposite_growth": {"chemical_potentials_from_elements_at_0_K_eV": {"Sr": -1.87}, "in_equilibrium_with": ["elemental C", "N₂ gas at 1000 K and 1 bar"], "adds_to_formation_energy_eV": 1.75}, "unpaired_electrons": {"+2": 0, "+1": 1, "0": 0}, "capture_of_a_carrier": {"charge_before": 1, "captures": "hole", "zero_phonon_line_eV": 3.09, "relaxation_energy_eV": 1.18, "mean_phonon_energy_meV": null, "huang_rhys_factor": null, "classical_barrier_to_nonradiative_capture_eV": null, "emission_peak_if_radiative_eV": 1.92, "emission_width_at_300_K_eV": 0.62}}, "structure": {"cell": {"a": 12.448, "b": 3.966, "c": 5.401}, "sites": [["Sr", "4c", 0.1308, 0.25, 0.1131], ["C", "4c", 0.377, 0.25, 0.1143], ["N", "4c", 0.3274, 0.25, 0.9168], ["N", "4c", 0.4234, 0.25, 0.3151]], "relaxed_in": "r²SCAN", "starting_structure": "a calculated one from the Materials Project"}, "ground_state": {"method": "r²SCAN", "program": "our DFT code", "energy_above_hull_meV_per_atom": 0, "magnetic_order": "none"}, "notes_on_the_results": {"notes": ["Aligned by the mean electrostatic potential, HSE06's valence-band top lies 0.51 eV below r²SCAN's, and its conduction-band bottom 0.30 eV above r²SCAN's, whose gap is 4.02 eV with the supercell's settings. Unless it is said below, a deep level stays put while those edges move, so its depth changes by that edge's shift.", "The formation energies and levels are from single points in our DFT code with r²SCAN, at the same k-point, on the structures that VASP relaxed: the perfect cell's and the defect's at charges of +2, +1, 0, −1 and −2. The elements' energies are our DFT code's too, as the chemical potentials are. The structures, the spins, the orbitals that decide which states count and the relaxation that follows a capture are VASP's. So are r²SCAN's own gap and band edges above, and the energy by which the perfect crystal traps a carrier, which therefore compares only roughly with the energies here.", "At a charge of +2, it has 7 N at 2.57 to 3.01 Å and 4 C at 2.60 to 3.13 Å, and one Sr atom has moved 1.9 Å away from it. At a charge of +1, with one unpaired electron and 53% of the atoms' spin on two Sr, it has 3 C at 2.52 to 2.58 Å, 6 N at 2.63 to 2.88 Å and 2 Sr at 3.41 to 3.51 Å, and one Sr atom has moved 1.2 Å away from it. At a charge of 0, it has 6 N at 2.36 to 2.76 Å and 3 C at 2.54 to 2.63 Å, and one Sr atom has moved 1.2 Å away from it. At a charge of −1, with one unpaired electron and 69% of the atoms' spin on one C and two N, it has 6 N at 2.36 to 2.84 Å and 3 C at 2.56 to 2.66 Å, and one Sr atom has moved 0.7 Å away from it. At a charge of −2, it has 6 N at 2.40 to 2.85 Å and 3 C at 2.56 to 2.75 Å.", "From its element at 0 K, whatever else that would form, it costs 0.12 eV less.", "At a charge of +1 the defect can capture a hole from the valence-band top, which frees 3.09 eV. The atoms then move, and give 1.18 eV to phonons, so the emission peaks at 1.92 eV. Of that relaxation, 0.43 eV is the correction for the cell's size, mostly for the ions' polarisation beyond it. The motion and its forces are only those within the cell. By the forces that set off that motion, the phonons' mean energy is 32 meV, and so the Huang–Rhys factor is 37. That makes the band 0.45 eV wide at half its height in the cold, and 0.62 eV at 300 K. The two states' parabolas cross 0.78 eV up, which is the classical barrier to capture without light. Any error in HSE06's gap passes into these energies. The atoms' path between the two charges isn't known, so the phonons' energy, the Huang–Rhys factor and the barrier can't be trusted. The hole is taken from its band's edge, though by this method it first traps itself in this crystal, by 0.43 eV, which would lower the zero-phonon line by as much. In our tests in GaN, this method's emission peaks were 0.15 to 0.9 eV too low.", "At a charge of −1 or −2 the defect has more electrons than its kind usually holds. The extra electrons may be trapped on the host's atoms beside it, and no run shows whether they would be lower if trapped far away.", "At a charge of −1, but for the move of the conduction-band bottom to HSE06's, electrons are bound hardly more deeply than in the perfect crystal, if at all, and may lie on the host. So that charge isn't counted. Whether a charge more negative than 0 is stable isn't known, since that turns on an energy that this method can't give.", "These numbers aren't settled, and are only for information. With the Fermi level at the valence-band top, the formation energy came out at 7.00 eV at a charge of −1 and 11.36 eV at −2. Counted from the valence-band top, the runs put the level (0/−1) at 4.22 eV and the level (−1/−2) at 4.37 eV.", "N₂ is taken as no richer than at 1000 K and 1 bar, and all else is at 0 K. With the Fermi level less than 1.85 eV above the valence-band top its energy is below zero, so it would form until it had pushed the Fermi level back."]}, "run_times": {"this_property": ["Our DFT code, r²SCAN single point (16 atoms, 40 k-points): 4 s on 4 vCPUs (Intel Xeon 6975P-C).", "Our DFT code, HSE06 single point with band energies (16 atoms, 30 k-points, bands at 4 k-points): 36 s on 16 vCPUs (AMD EPYC).", "Our DFT code, r²SCAN single point with band energies (16 atoms, 72 k-points, bands at 4 k-points): 8 s on 4 vCPUs (AMD EPYC 9R45).", "Our DFT code, r²SCAN DFPT Γ-point phonons, permittivity and Born charges with their ground state (16 atoms, 40 k-points, further k-points of its own for the field's response): 26 s on 16 vCPUs (AMD EPYC).", "pydefect, finite-size charge corrections, 16 runs: 2 to 3 s each on 4 vCPUs, summing to 39 s.", "Our DFT code, r²SCAN single point, 6 runs (1 k-point): from 17 s (65 atoms, charged cell) to 59 s (65 atoms, spin-polarised, charged cell) on 4 vCPUs (Intel Xeon), summing to 3.8 min.", "Its runs, timed or not, include those on the perfect crystal, and any on an element, but not those behind its hull of competing phases."]}}